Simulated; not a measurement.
{"formula": "Ba2ScInO6", "space_group": "Fm-3m", "property": "Bader charges", "method": {"name": "r²SCAN, with Bader's analysis of the density", "program": "our DFT code", "known_error": "In our tests on over 100 crystals, our DFT code's and VASP's mean charges of an element differed by 0.01 e in the median, and by about 0.3 e at most, in perchlorates, where our DFT code's match a calculation with all the electrons."}, "notes": ["A Bader charge is not an oxidation state: in a salt it's usually smaller, and in an alloy it also counts how the atoms share the space.", "Our own script averages the atoms' charges, and gives any maximum of the density on a bond between two like atoms of a non-metal or metalloid to those atoms.", "Electrons between the atoms, as in an electride, count as an atom's unless the density has a maximum there.", "The remaining notes are on the crystal's structure and ground state.", "r²SCAN can give a metal moments that are too large, or that the real one lacks, and can choose the wrong order."], "caution": "The crystal's structure or ground state is in some doubt; see the notes after the results.", "structure": {"cell": {"a": 8.411}, "sites": [["Ba", "8c", 0.25, 0.25, 0.25], ["Sc", "4a", 0, 0, 0], ["In", "4b", 0.5, 0.5, 0.5], ["O", "24e", 0.2466, 0, 0]], "relaxed_in": "r²SCAN", "starting_structure": "a calculated one from the Alexandria database"}, "values": {"mean_charges_e": {"Ba": 1.6, "Sc": 2.07, "In": 1.97, "O": -1.2}, "mean_basin_volumes_Å3": {"Ba": 22.9, "Sc": 8.0, "In": 10.8, "O": 14.0}}, "ground_state": {"method": "r²SCAN", "program": "our DFT code", "energy_above_hull_meV_per_atom": 118, "magnetic_order": "ferromagnetic"}, "notes_on_the_results": {"notes": ["The remaining notes are on the crystal's structure and ground state.", "The crystal's carriers and moments are those of holes in its anions' p bands. A functional without exact exchange spreads such holes too far, and so can a hybrid on the same symmetric structure. A real crystal would probably trap them, on single anions or in bonds between two, and not be a magnetic metal."]}, "run_times": {"this_property": ["Our DFT code, r²SCAN single point with Bader charges (10 atoms, 864 k-points, spin-polarised): 38 s on 4 vCPUs (AMD EPYC)."]}}